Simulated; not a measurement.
{"formula": "CrSn3(PO4)6", "space_group": "R3", "property": "refractive index and optical absorption", "method": {"name": "r²SCAN by independent particles, moved to HSE06's gap, without excitons, local fields, phonons or spin–orbit coupling", "program": "dft", "known_error": "In our tests on 54 crystals with direct gaps over 1.2 eV, it missed the refractive index measured below the gap by 3% on average, while Abbe numbers were about a quarter too high, and absorption near the edge was often only half the measured."}, "notes": ["The onsets share the error of HSE06's gap. In our tests on eight compounds of Cr, Fe, Co or Ni without moments, HSE06's gap was always wider than the measured one, by 0.5 to 2.3 eV, about as much as it lay above plain r²SCAN's.", "Coordinates of k are in the reciprocal axes of the conventional cell."], "caution": "The crystal's structure or ground state is in some doubt; see the notes after the results.", "values": {"refractive_index_at_long_wavelengths": 2.11, "electronic_permittivity": 4.46, "refractive_index_at_589_nm": 2.8, "refractive_index_at_589_nm_by_polarisation": {"across c": 3.01, "along c": 2.37}, "birefringence_at_long_wavelengths": 0.056, "birefringence_at_589_nm": 0.646, "abbe_number": null, "onset_of_direct_absorption_at_1_per_μm_eV": 1.66, "onset_above_band_gap_eV": 0.03, "onset_of_direct_absorption_at_10_per_μm_eV": 1.82, "direct_absorption_at_589_nm_per_μm": 23, "efficiency_of_an_ideal_solar_cell_0.5_μm_thick_by_direct_absorption_percent": 29.2}, "structure": {"cell": {"a": 8.418, "c": 22.153}, "sites": [["Cr", "3a", 0, 0, -0.0006], ["Sn", "3a", 0, 0, 0.2117], ["Sn", "3a", 0, 0, 0.5007], ["Sn", "3a", 0, 0, 0.7176], ["P", "9b", 0.003, 0.2835, 0.1067], ["P", "9b", 0.0132, 0.7215, 0.6074], ["O", "9b", 0.0602, 0.84, 0.2636], ["O", "9b", 0.0002, 0.179, 0.0477], ["O", "9b", -0.033, 0.1807, 0.7663], ["O", "9b", 0.0841, 0.8565, 0.5549], ["O", "9b", 0.1323, 0.6568, 0.333], ["O", "9b", 0.1865, 0.446, 0.8251], ["O", "9b", 0.2012, 0.4357, 0.1162], ["O", "9b", 0.1571, 0.6579, 0.618]], "relaxed_in": "r²SCAN", "starting_structure": "a calculated one from the Materials Project"}, "ground_state": {"method": "r²SCAN", "program": "dft", "energy_above_hull_meV_per_atom": 68, "magnetic_order": "none"}, "notes_on_the_results": {"notes": ["Every transition is moved up by 0.73 eV, which makes the least direct gap 1.64 eV, as in HSE06. That is also its band gap.", "The transition across r²SCAN's least direct gap, at a point near k = (0, 0, 0.41), is forbidden or nearly so: its Kane energy 2|p|²/m is under 0.01 eV. No transition at that point up to 3.0 eV higher has a mean Kane energy of 1 eV.", "The polarisations' onsets lie close together: their spread, from where one reaches 1 per μm to where all do, is 0.01 eV.", "Up to 9 eV, the mean ε₂, smoothed by 0.1 eV, has 5 peaks, of which the lowest in energy and the most prominent are 7.5 at 2.3 eV, 0.82 at 3.4 eV, 1.6 at 5.8 eV and 1.2 at 8.0 eV.", "Light of 589 nm lies above the direct gap, so the index there is the real part of a complex one, which we haven't tested and which can change fast with the wavelength. The mean index doesn't rise from 656 nm to 486, where it is 2.77 and 1.38, so it has no Abbe number.", "Sunlight (AM1.5G) offers 24.4 mA/cm² above the band gap of 1.64 eV, of which a film 500 nm thick on a mirror, with no reflection at its front, absorbs 23.7. With only the radiative loss of a perfect absorber with that gap, a film's efficiency would be 29.2%.", "The remaining notes are on the crystal's structure and ground state.", "The crystal's relaxation moved far from the starting structure.", "At its size, the gap in r²SCAN is typically 20 to 40% too narrow, by our tests, and can be under half the real one."]}, "run_times": {"this_property": ["HSE06 single point with band energies (34 atoms, 50 k-points, bands at 4 k-points): 3.5 min on 16 vCPUs (Intel Xeon).", "r²SCAN single point with independent-particle optics (34 atoms, 98 k-points, 219 bands, k·p interpolation between the k-points): 84 s on 16 vCPUs (Intel Xeon).", "r²SCAN single point with independent-particle optics (34 atoms, 98 k-points, 1 k-point for the optics, 48 empty bands): 45 s on 16 vCPUs (Intel Xeon).", "Together these used 90 vCPU-minutes."]}}